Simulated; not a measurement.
{"subject": "Diffusion of one Co adatom on one layer of pseudomorphic Al on Ru(0001)", "series": ["Adatoms on one layer of pseudomorphic Al on Ru(0001), in which the adatom changes", "Co adatoms on Ru(0001), with a pseudomorphic cap beneath them, in which the cap changes"], "substrate": "The cell has Al₁₆Ru₄₈ and one adatom, in 10.79 × 10.79 Å at 60°, and is 21.9 Å high. It was cut from the hcp crystal (a = 2.697 Å in r²SCAN+rVV10, and r²SCAN+rVV10's c/a of 1.577), with close-packed rows along x, and its lowest 32 atoms are held. The added element's arrangement is a chosen model, begun on the sites that continue the metal's own stacking, and wasn't compared with others, such as mixed, clustered or misfitted ones. The clean slab was relaxed in each semilocal method, also from one random shake, which found nothing lower by over 0.02 eV. No other reconstruction was tried, whatever the real face does.", "method": {"r²SCAN+rVV10": "Plane-wave PAW in the DFT code, with a cutoff of 510 eV (the middle of a smooth one), 3 × 3 k-points centred on Γ, Gaussian smearing of 0.15 eV extrapolated to zero, and a dipole correction. Spin is collinear, with a free moment. Each site and saddle is converged to 0.03 eV/Å on DFT's own forces, and each saddle's DFT curvature along its path is negative or nearly zero, unless a doubt says otherwise. Forces had an SCF tolerance of 1e-6 eV an atom, which is looser than the default. Each energy had the default, and the program's search for lower electronic states.", "PBEsol": "Converged in the same way at its own lattice constant (-0.2%), with a cutoff of 420 eV. Its points began at r²SCAN+rVV10's, and it had no search of its own for other sites or paths.", "RPBE": "Converged in the same way at its own lattice constant (+1.4%), with a cutoff of 420 eV. Its points began at r²SCAN+rVV10's, and it had no search of its own for other sites or paths.", "search": "The learned potential PET-OMat-S v1.0.0, corrected to this case's 17 r²SCAN+rVV10 points, proposed the structures. From 6 unlike places it found 1 site and traced 1 path between sites, and 1 exchange with one surface atom, of which DFT followed the lowest if it came within about 0.6 eV of the hops. Every energy here is DFT's, but which sites a saddle joins, and the stability of each point in other directions, rest on that corrected potential. An exchange that DFT didn't follow can still end far below the adatom's lowest site.", "left_out": "The energies have no zero-point or thermal part, and no spin–orbit coupling. The cell is neutral, and the surface has no defects but those named."}, "known_errors": ["No measurement on a strained, capped, alloyed or partly covered metal was compared. Against 87 measured barriers on flat faces, mostly of metals, r²SCAN+rVV10's median error is 26% (0.08 eV), more often too high than too low, which misses our mark of 20%. Between cases that share an adatom or a substrate and differ by over 0.1 eV, it has the right order in 169 of 186 pairs, with a mean error of 47% of the mean difference. The measurements have errors too, and those of different laboratories sometimes differ severalfold. On the 67 that all three have, the median errors are 25% in r²SCAN+rVV10, 26% in PBEsol and 19% in RPBE.", "Against 26 measured adsorption energies of metal atoms, nearly all on metals, r²SCAN+rVV10's median error is 26% (0.53 eV; always guessing the measured median gives 15%), and it binds too strongly in 21. That misses our mark of 10%.", "A harder search from other starts, begun on another potential, was made for 24 random cases of this sort. It changed none of 31 barriers by over 0.03 eV, and 2 more had a value in only one of the searches. Rearranged structures are only met by chance, and it met one over 0.1 eV below the usual search's lowest in 1 of those cases. In one its lowest site was 1.6 eV (20%) higher.", "In 15 random cases on flat metals, two more layers with a finer k-mesh and more vacuum changed barriers by a mean of 0.01 eV (2% of their mean size) and at most 0.03 eV, and adsorption energies by a mean of 0.04 eV (1% or less of their mean size) and at most 0.14 eV. In 1 case the larger cell gave no barrier. In one more the two cells' lowest sites were unlike structures, 2.8 eV apart.", "In 11 random cases on flat metals, a wider cell changed barriers by a mean of 0.01 eV (3% of their mean size) and at most 0.07 eV, and adsorption energies by a mean of 0.04 eV (1% of their mean size) and at most 0.11 eV. In one more the two cells' lowest sites were unlike structures, 1.1 eV apart."], "meanings": "An adsorption energy is from the clean slab and the free atom, and is negative where the atom binds. A barrier for hopping is the highest saddle on the lowest route that was found from the adatom's lowest site to a copy of it, less that site's energy. A structure counts as rearranged, and not as a site, if an atom of the slab has left its place, or if the adatom lies over 2 Å below where it would touch the slab from above (by covalent radii).", "energies_eV": {"barrier for hopping, in the easiest direction": {"r²SCAN+rVV10": 0.254, "PBEsol": 0.209, "RPBE": 0.197}, "adsorption energy": {"r²SCAN+rVV10": -3.354, "PBEsol": -4.369, "RPBE": -3.254}}, "agreement_between_methods": ["The barrier for hopping spans 0.057 eV among these 3 methods, or 26% of their mean size.", "The adsorption energy spans 1.115 eV among these 3 methods, or 30% of their mean size.", "They agree on the sign of each energy that more than one of them gives."], "rates_per_second": {"about": "At 25, 100, 250 and 400 °C, for crossing one copy of that saddle from the site that its barrier counts from, by transition-state theory with no tunnelling or recrossing. Every method takes r²SCAN+rVV10's prefactors, which treat the adatom alone, on a held slab, as a quantum harmonic oscillator. The prefactors haven't been checked against measurements, and an error of 0.1 eV in a barrier changes a rate 49-fold at 25 °C and 5.6-fold at 400 °C.", "hopping, in the easiest direction": {"prefactor": "4.2e12, 4.2e12, 4.2e12, 4.2e12 (from vibrations of 3.6, 3.6 and 5.9 THz at the site, and 3.4 and 5.5 THz across the saddle)", "r²SCAN+rVV10": "2.2e8, 1.6e9, 1.5e10, 5.2e10", "PBEsol": "1.2e9, 6.3e9, 4.0e10, 1.1e11", "RPBE": "2.0e9, 9.2e9, 5.3e10, 1.4e11", "fastest_over_slowest": "9.2, 5.9, 3.5, 2.7"}}, "routes_in_r²SCAN+rVV10": {"barrier for hopping, in the easiest direction": "Routes of this height span the whole plane. On the corrected potential one of them has 1 move, of 2.7 Å, and advances by (-2.7, 0.0) Å."}, "sites_and_saddles_in_r²SCAN+rVV10": {"lowest site": {"place": "an hcp hollow (above an atom of the second layer)", "nearest_neighbours_A": "3 Al at 2.34", "height_over_the_clean_slab's_outermost_atom_A": 1.68, "most_displaced_atom_of_the_slab": "Al, by 0.05 Å", "adatom's_Hirshfeld_moment_muB": 1.6, "cell's_moment_muB": 1.18, "change_in_the_work_function_eV": -0.35, "atoms_around_the_adatom_A": "Co 0.00 0.00 0.00; Al 1.37 -0.79 -1.72; Al 0.00 1.58 -1.72; Al -1.37 -0.79 -1.72; Al 2.69 1.55 -1.64; Al -2.69 1.55 -1.65; Al 0.00 -3.11 -1.65; Ru 0.00 0.00 -3.83"}, "saddle of the hop": {"energy_over_the_lowest_site_eV": 0.254, "place": "0.2 Å from an fcc hollow (above no atom of the second layer)", "nearest_neighbours_A": "1 Al at 2.33, 1 Al at 2.39, 1 Al at 2.43", "height_over_the_clean_slab's_outermost_atom_A": 1.75, "most_displaced_atom_of_the_slab": "Al, by 0.10 Å", "adatom's_Hirshfeld_moment_muB": 1.74, "cell's_moment_muB": 1.58, "change_in_the_work_function_eV": -0.37, "adatom's_rough_share_of_the_motion_along_the_path": 0.81, "atoms_around_the_adatom_A": "Co 0.00 0.00 0.00; Al 1.29 0.65 -1.84; Al -1.47 0.62 -1.78; Al -0.11 -1.70 -1.73; Al -0.10 2.95 -1.71; Al 2.59 -1.71 -1.73; Al -2.82 -1.72 -1.75; Ru -0.11 1.41 -3.89; Ru 1.25 -0.94 -3.88"}}, "clean_surface": {"work_function_eV": {"r²SCAN+rVV10": 4.44, "PBEsol": 4.39, "RPBE": 4.27}, "top_layer's_d_band_centre_from_the_Fermi_level_eV": {"r²SCAN+rVV10": {"Ru": -1.91}}}, "free_atom": {"moment_muB": {"r²SCAN+rVV10": 3.0, "PBEsol": 3.0, "RPBE": 3.0}}, "notes_on_the_results": {"doubts": ["The methods give the adatom unlike spins at its lowest site, with 1.6 μB in r²SCAN+rVV10, 0.0 μB in PBEsol and 0.6 μB in RPBE."]}, "run_times": ["r²SCAN+rVV10 relaxation of a bulk metal in the DFT code (2 atoms): 12 s on 8 vCPUs (AMD EPYC).", "r²SCAN+rVV10 relaxation of a clean slab (64 atoms): 283 s on 16 vCPUs (AMD EPYC).", "search for sites and paths on the learned potential PET-OMat-S v1.0.0 (65 atoms): 153 s on 8 vCPUs (AMD EPYC).", "r²SCAN+rVV10 single points that steer the search in the DFT code, 3 runs (65 atoms): 123 to 369 s each on 16 vCPUs (AMD EPYC, Intel Xeon).", "search for sites and paths on the learned potential PET-OMat-S v1.0.0, corrected to the DFT points so far, 2 runs (65 atoms): 142 to 240 s each on 8 vCPUs (AMD EPYC).", "r²SCAN+rVV10 points that settle a minimum, and its search for lower states, in the DFT code (65 atoms): 1,041 s on 16 vCPUs (Intel Xeon).", "r²SCAN+rVV10 points that settle a saddle, and its search for lower states, in the DFT code (65 atoms): 5,188 s on 16 vCPUs (Intel Xeon).", "r²SCAN+rVV10 single point of a clean slab, with the search for lower states, in the DFT code (64 atoms): 650 s on 16 vCPUs (Intel Xeon 6975P-C).", "r²SCAN+rVV10 states of a free atom in the DFT code (1 atoms): 152 s on 8 vCPUs (AMD EPYC).", "r²SCAN+rVV10 single points for the adatom's vibrations in the DFT code, 2 runs (65 atoms): 631 to 3,169 s each on 16 vCPUs (AMD EPYC, Intel Xeon).", "PBEsol relaxation of a bulk metal in the DFT code (2 atoms): 8 s on 8 vCPUs (AMD EPYC).", "PBEsol relaxation of a clean slab, 2 runs (64 atoms): 21 to 128 s each on 16 vCPUs (AMD EPYC).", "PBEsol single point of a clean slab, with the search for lower states, in the DFT code (64 atoms): 141 s on 16 vCPUs (AMD EPYC).", "PBEsol states of a free atom in the DFT code (1 atoms): 26 s on 8 vCPUs (AMD EPYC).", "PBEsol points that settle a minimum, and its search for lower states, in the DFT code (65 atoms): 300 s on 16 vCPUs (Intel Xeon).", "PBEsol points that settle a saddle, and its search for lower states, in the DFT code (65 atoms): 778 s on 16 vCPUs (Intel Xeon 6975P-C).", "RPBE relaxation of a bulk metal in the DFT code (2 atoms): 8 s on 8 vCPUs (AMD EPYC).", "RPBE relaxation of a clean slab, 2 runs (64 atoms): 14 to 149 s each on 16 vCPUs (AMD EPYC).", "RPBE single point of a clean slab, with the search for lower states, in the DFT code (64 atoms): 157 s on 16 vCPUs (AMD EPYC).", "RPBE states of a free atom in the DFT code (1 atoms): 30 s on 8 vCPUs (AMD EPYC).", "RPBE points that settle a minimum, and its search for lower states, in the DFT code (65 atoms): 388 s on 16 vCPUs (Intel Xeon 6975P-C).", "RPBE points that settle a saddle, and its search for lower states, in the DFT code (65 atoms): 400 s on 16 vCPUs (AMD EPYC)."]}